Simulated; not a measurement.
{"formula": "BaMg4Au", "space_group": "Pmma", "property": "relaxed structure and formation energy", "method": {"name": "r²SCAN", "program": "dft", "known_error": "On alloys and other crystals with few anions or none in our tests, it missed measured formation enthalpies by 0.05 eV per atom and volumes by 1.5% on average. Its competing phases and elements may have used one too. Put on one zero, their energies agreed within 0.13 meV per atom in nine of ten, but about one magnetic run in fifty ended in another state."}, "notes": ["A learned potential took the relaxation's first steps, and DFT finished it. No distortion of lower symmetry was looked for, except any that an order of spins or orbitals brings, so the crystal may be unstable against one.", "The values with spin–orbit coupling rest on a further run, with no atom moved. All the others leave it out.", "The hull is built from a list of measured and predicted phases of these elements, in the same method. Most of those were relaxed by a learned potential and then loosely by DFT, which in a few left the potential's cell as it was.", "In our tests the cohesive energies of 22 transition metals missed by 0.4 eV per atom on average, and a compound carries its elements' errors in proportion.", "The states at the Fermi level are averaged over about 0.1 eV.", "A label such as Mg1 counts that element's sites, in the structure's order.", "The formation energy is relative to bcc Ba, hcp Mg and fcc Au.", "Our list of phases has no other structure of this formula, so none was compared."], "structure": {"cell": {"a": 8.908, "b": 4.46, "c": 8.22}, "sites": [["Ba", "2e", 0.25, 0, 0.4082], ["Mg", "2a", 0, 0, 0], ["Mg", "2f", 0.25, 0.5, 0.0438], ["Mg", "4j", 0.0688, 0.5, 0.7267], ["Au", "2e", 0.25, 0, 0.8175]], "relaxed_in": "r²SCAN", "before_relaxation": {"source": "a calculated one from the Alexandria database", "space_group": "Pmma", "cell": {"a": 9.002, "b": 4.5, "c": 8.12}, "sites": [["Ba", "2e", 0.25, 0, 0.4046], ["Mg", "2a", 0, 0, 0], ["Mg", "2f", 0.25, 0.5, 0.0475], ["Mg", "4j", 0.0654, 0.5, 0.724], ["Au", "2e", 0.25, 0, 0.8158]]}}, "values": {"formation_energy_eV_per_atom": -0.323, "energy_above_hull_meV_per_atom": 15, "cohesive_energy_eV_per_atom": 2.37, "band_gap_eV": 0.0, "states_at_fermi_level_per_eV_per_atom": 0.63, "unenhanced_sommerfeld_coefficient_mJ_per_K2_per_mol_of_atoms": 1.48, "density_g_per_cm3": 4.39, "volume_Å3_per_atom": 27.21, "magnetic_order": "none", "formation_energy_with_spin_orbit_eV_per_atom": -0.333, "band_gap_with_spin_orbit_eV": 0.0, "states_at_fermi_level_with_spin_orbit_per_eV_per_atom": 0.63, "dimensions_of_bonding": 3, "is_polar": false, "nearest_neighbours_Å": {"Mg–Au": 2.69, "Ba–Au": 3.36}, "neighbours": {"Ba": "1 Au at 3.36 Å and 12 Mg at 3.73 to 4.03 Å", "Mg1": "2 Au at 2.69 Å (180° apart), 8 Mg (4 at 3.17 and 4 at 3.22 Å) and 2 Ba at 4.03 Å", "Mg2": "2 Au at 2.90 Å, 8 Mg (2 at 3.07, 4 at 3.17 and 2 at 3.41 Å) and 2 Ba at 3.73 Å [distorted cuboctahedron]", "Mg3": "2 Au at 2.85 Å, 5 Mg at 3.07 to 3.41 Å and 4 Ba (2 at 3.78 and 2 at 3.80 Å)", "Au": "8 Mg (2 at 2.69, 4 at 2.85 and 2 at 2.90 Å) and 1 Ba at 3.36 Å"}, "lowest_mixture_of_other_formulas": [{"formula": "Ba2Mg17", "space_group": "R-3m", "share_of_atoms": 0.372, "formation_energy_eV_per_atom": -0.068, "structure_is_from": "the Materials Project"}, {"formula": "BaMg2Au", "space_group": "Cmcm", "share_of_atoms": 0.353, "formation_energy_eV_per_atom": -0.483, "structure_is_from": "OQMD"}, {"formula": "BaMg4Au2", "space_group": "P4_2/mnm", "share_of_atoms": 0.275, "formation_energy_eV_per_atom": -0.519, "structure_is_from": "Alexandria"}], "energy_above_that_mixture_meV_per_atom": 15}, "notes_on_the_results": {"notes": ["The relaxed crystal is itself among the listed phases, one from Alexandria.", "No moments survive from a start with parallel spins."]}, "run_times": {"relaxation_and_ground_state": ["The learned potential PET-MAD, first guess at the structure, which DFT may not use (12 atoms): 12 s on 4 vCPUs (AMD EPYC).", "r²SCAN single point, 3 runs (12 atoms): from 13 s (108 k-points, light settings) to 30 s (108 k-points, spin-polarised, light settings) on 4 vCPUs (AMD EPYC), summing to 69 s.", "r²SCAN single point (12 atoms, 270 k-points): 13 s on 16 vCPUs (AMD EPYC).", "r²SCAN relaxation (12 atoms, 108 k-points, 5 steps): 11 s on 16 vCPUs (AMD EPYC).", "r²SCAN single point with band energies (12 atoms, 160 k-points, bands at 156 k-points): 15 s on 16 vCPUs (AMD EPYC).", "r²SCAN single point with density of states (12 atoms, 72 k-points, 576-point k-mesh for the density of states): 18 s on 16 vCPUs (AMD EPYC).", "r²SCAN+SOC single point with density of states (12 atoms, 72 k-points, 576-point k-mesh for the density of states): 38 s on 16 vCPUs (AMD EPYC).", "Together these used 31 vCPU-minutes."]}}